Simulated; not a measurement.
{"formula": "Y3Ag5", "space_group": "P-62m", "property": "Bader charges", "method": {"name": "r²SCAN, with Bader's analysis of the density", "program": "our DFT code", "known_error": "In our tests on over 100 crystals, our DFT code's and VASP's mean charges of an element differed by 0.01 e in the median, and by about 0.3 e at most, in perchlorates, where our DFT code's match a calculation with all the electrons."}, "notes": ["Sites are numbered by element in the order of the structure's list, and are given only where an element's atoms differ by 0.05 e or more.", "A Bader charge is not an oxidation state: in a salt it's usually smaller, and in an alloy it also counts how the atoms share the space.", "Our own script averages the atoms' charges, and gives any maximum of the density on a bond between two like atoms of a non-metal or metalloid to those atoms.", "Electrons between the atoms, as in an electride, count as an atom's unless the density has a maximum there."], "values": {"mean_charges_e": {"Y": 1.69, "Ag": -1.01}, "charges_of_unlike_sites_e": {"Ag1": -1.26, "Ag2": -0.84}, "mean_basin_volumes_Å3": {"Y": 16.6, "Ag": 26.5}}, "structure": {"cell": {"a": 7.417, "c": 3.832}, "sites": [["Y", "3f", 0.3849, 0, 0], ["Ag", "2d", "1/3", "2/3", 0.5], ["Ag", "3g", 0.7678, 0, 0.5]], "relaxed_in": "r²SCAN", "starting_structure": "a calculated one from the Alexandria database"}, "ground_state": {"method": "r²SCAN", "program": "our DFT code", "energy_above_hull_meV_per_atom": 70, "magnetic_order": "none"}, "repeats": [{"of": "Bader's analysis", "report": ["The program critic2 divided VASP's r²SCAN density of our DFT code's structure among the atoms by Bader's method.", "Bader charges, in e, as each element's mean: Y +1.68 and Ag −1.01.", "Where an element's atoms differ, their charges by site are: Ag1 −1.26 and Ag2 −0.84."]}], "run_times": {"this_property": ["Our DFT code, r²SCAN single point with Bader charges (8 atoms, 637 k-points): 26 s on 4 vCPUs (AMD EPYC)."]}}